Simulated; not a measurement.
{"formula": "Mn3GaN", "space_group": "Pm-3m", "property": "shifts of the vibrations at Γ with pressure", "method": {"name": "harmonic modes at Γ, from force constants by displacements in r²SCAN, in cells with 2% less and more volume, with the shape and atoms relaxed, in the same magnetic order", "program": "The DFT code, with our own scripts for the modes and their slopes", "known_error": "In our only test on a metal, Sb, the slope was nearly twice the measured one, while in 14 insulators without moments, half of 62 measured slopes, all under 10 cm⁻¹ per GPa, were met within 0.4."}, "notes": ["A Grüneisen parameter is −d ln ν/d ln V, and a slope is that times the frequency over the bulk modulus, both at zero pressure and 0 K.", "In our tests, two codes' Grüneisen parameters differed by up to 0.15 for lines above 170 cm⁻¹, and mostly by up to 0.4 for those from 90 to 150, and none under 90 was compared. For a line near 90 cm⁻¹ that pressure softens fast, they were −5.9 and −4.4.", "In our tests on 20 non-magnetic metals in r²SCAN, 1.5 times the k-points along each axis changed the highest line's Grüneisen parameter by 3% or less in 18, and by 10 and 14% in the other two.", "The magnetic order lowers the symmetry, and so splits some lines. Their means are given.", "The k-points can move a metal's low modes far: in our tests a denser mesh raised one by half in one metal, and made a large imaginary one real in another.", "The remaining notes are on the crystal's structure and ground state.", "r²SCAN can give a metal moments that are too large, or that the real one lacks, and can choose the wrong order.", "r²SCAN's large moments on Mn made several metals' volumes over 5% too large in our tests."], "caution": "Some of these results are doubtful; see the notes after them.", "values": {"highest_mode_slope_cm-1_per_GPa": 8.3, "highest_mode_gruneisen_parameter": 1.56, "least_gruneisen_parameter_of_modes_from_50_cm-1": 0.7, "modes": [{"frequency_cm-1": 138, "symmetry": "T2u", "allowed_in": "neither Raman nor infrared", "gruneisen_parameter": 0.8, "slope_cm-1_per_GPa": 1.0, "kinetic_energy_and_motion": "Mn 100%"}, {"frequency_cm-1": 163, "symmetry": "T1u", "allowed_in": "infrared", "gruneisen_parameter": 1.6, "slope_cm-1_per_GPa": 2.5, "kinetic_energy_and_motion": "Ga 72%, Mn 27%"}, {"frequency_cm-1": 222, "symmetry": "T1u", "allowed_in": "infrared", "gruneisen_parameter": 0.7, "slope_cm-1_per_GPa": 1.4, "kinetic_energy_and_motion": "Mn 90%"}, {"frequency_cm-1": 575, "symmetry": "T1u", "allowed_in": "infrared", "gruneisen_parameter": 1.56, "slope_cm-1_per_GPa": 8.3, "kinetic_energy_and_motion": "N 83%, Mn 17%; stretches Mn–N"}], "bulk_modulus_GPa": 108}, "structure": {"cell": {"a": 3.985}, "sites": [["Mn", "3c", 0, 0.5, 0.5], ["Ga", "1a", 0, 0, 0], ["N", "1b", 0.5, 0.5, 0.5]], "relaxed_in": "r²SCAN", "starting_structure": "a measured one from the Crystallography Open Database"}, "ground_state": {"method": "r²SCAN", "program": "dft", "energy_above_hull_meV_per_atom": 0, "magnetic_order": "ferrimagnetic"}, "notes_on_the_results": {"notes": ["If it's really a metal, free electrons largely hide the infrared lines.", "In at least one of the cells the forces are far from proportional to the displacements, so these figures are rough.", "Its harmonic spectrum, by frozen waves, has a mode of 21i cm⁻¹ at M, so the crystal may distort at 0 K, and all of this is for the undistorted structure. r²SCAN can invent an imaginary mode in a magnetic metal: in our test it gave a stable ferromagnet (hcp Co) a large one, in two programs.", "The remaining notes are on the crystal's structure and ground state.", "Its volume ends 7% larger than in the measured structure from which it began, which is beyond the usual error.", "A non-collinear magnetic order, of which none was calculated, is likely to be lower."]}, "run_times": {"this_property": ["r²SCAN relaxation in a fixed cell, 5 runs (5 atoms, 1,372 k-points, spin-polarised, 1 step): 5 to 9 s each on 16 vCPUs (AMD EPYC), summing to 36 s.", "r²SCAN finite-difference Γ-point phonons with their ground state, 3 runs (5 atoms, 1,372 k-points, spin-polarised): 3.9 to 5.0 min each on 16 vCPUs (AMD EPYC), summing to 14 min.", "Together these used 3.9 vCPU-hours."]}}